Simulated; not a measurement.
{"formula": "Hg3PCl3", "space_group": "P-3m1", "property": "Bader charges", "method": {"name": "r²SCAN+rVV10, with Bader's analysis of the density", "program": "our DFT code", "known_error": "In our tests on over 100 crystals, our DFT code's and VASP's mean charges of an element differed by 0.01 e in the median, and by about 0.3 e at most, in perchlorates, where our DFT code's match a calculation with all the electrons."}, "notes": ["Sites are numbered by element in the order of the structure's list, and are given only where an element's atoms differ by 0.05 e or more.", "A Bader charge is not an oxidation state: in a salt it's usually smaller, and in an alloy it also counts how the atoms share the space.", "Our own script averages the atoms' charges, and gives any maximum of the density on a bond between two like atoms of a non-metal or metalloid to those atoms.", "The values leave out spin–orbit coupling.", "The remaining notes are on the crystal's structure and ground state.", "The gap in r²SCAN+rVV10 is typically 20 to 30% too narrow, by our tests."], "values": {"mean_charges_e": {"Hg": 0.59, "P": -0.08, "Cl": -0.57}, "charges_of_unlike_sites_e": {"Hg1": 0.97, "Hg2": 0.64, "Hg3": 0.43}, "mean_basin_volumes_Å3": {"Hg": 24.4, "P": 20.9, "Cl": 28.0}}, "structure": {"cell": {"a": 7.599, "c": 7.333}, "sites": [["Hg", "1a", 0, 0, 0], ["Hg", "2d", "1/3", "2/3", 0.0377], ["Hg", "3f", 0.5, 0, 0.5], ["P", "2d", "1/3", "2/3", 0.3649], ["Cl", "6i", 0.1735, 0.8265, 0.8108]], "relaxed_in": "r²SCAN+rVV10", "starting_structure": "a calculated one, made by putting other elements into a structure from the Materials Project or the Crystallography Open Database and relaxing it with the learned potential PET-OMat"}, "ground_state": {"method": "r²SCAN+rVV10", "program": "our DFT code", "energy_above_hull_meV_per_atom": 37, "magnetic_order": "none"}, "notes_on_the_results": {"notes": ["The basins leave out 3% of the cell, where the density is under 0.001 electrons per bohr³."]}, "run_times": {"this_property": ["Our DFT code, r²SCAN+rVV10 single point with Bader charges (14 atoms, 5×5×5 k-mesh): 37 s on 4 vCPUs (Intel Xeon)."]}}